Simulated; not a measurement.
{"formula": "Cs4HSeCl", "space_group": "I4mm", "property": "relaxed structure and formation energy", "method": {"name": "r²SCAN+rVV10", "program": "dft"}, "notes": ["A learned potential took the relaxation's first steps, and DFT finished it. No distortion of lower symmetry was looked for, except any that an order of spins or orbitals brings, so the crystal may be unstable against one.", "The hull is built from a list of measured and predicted phases of these elements, in the same method. Most of those were relaxed by a learned potential and then loosely by DFT, which in a few left the potential's cell as it was.", "A label such as Cs1 counts that element's sites, in the structure's order.", "The formation energy is relative to bcc Cs, H₂ molecules, trigonal Se and Cl₂ molecules.", "Our list of phases has no other structure of this formula, so none was compared.", "The gap in r²SCAN+rVV10 is typically 20 to 30% too narrow, by our tests."], "structure": {"cell": {"a": 5.423, "c": 18.711}, "sites": [["Cs", "2a", 0, 0, 0], ["Cs", "2a", 0, 0, 0.3579], ["Cs", "4b", 0, 0.5, 0.1689], ["H", "2a", 0, 0, 0.2046], ["Se", "2a", 0, 0, 0.5427], ["Cl", "2a", 0, 0, 0.8128]], "relaxed_in": "r²SCAN+rVV10", "before_relaxation": {"source": "a calculated one from the Alexandria database", "space_group": "I4mm", "cell": {"a": 5.611, "c": 18.936}, "sites": [["Cs", "2a", 0, 0, 0], ["Cs", "2a", 0, 0, 0.3609], ["Cs", "4b", 0, 0.5, 0.1689], ["H", "2a", 0, 0, 0.2039], ["Se", "2a", 0, 0, 0.5455], ["Cl", "2a", 0, 0, 0.8174]]}}, "values": {"formation_energy_eV_per_atom": -1.259, "energy_above_hull_meV_per_atom": 61, "cohesive_energy_eV_per_atom": 2.61, "band_gap_eV": 2.29, "gap_is_direct": false, "least_direct_gap_eV": 2.47, "density_g_per_cm3": 3.9, "volume_Å3_per_atom": 39.31, "magnetic_order": "none", "dimensions_of_bonding": 3, "is_polar": true, "nearest_neighbours_Å": {"Cs–H": 2.79, "Cs–Se": 3.46, "Cs–Cl": 3.5}, "neighbours": {"Cs1": "1 Cl at 3.50 Å and 4 Se at 3.92 Å [CsClSe₄ square pyramid]", "Cs2": "1 H at 2.87 Å, 1 Se at 3.46 Å and 4 Cl at 3.93 Å [CsHSeCl₄ octahedron, uneven bonds, angles 78 to 102°]", "Cs3": "2 H at 2.79 Å (152° apart), 2 Se at 3.60 Å, 2 Cl at 3.82 Å and 4 Cs at 3.83 Å [CsH₂Se₂Cl₂ octahedron, angles 80 to 99°]", "H": "5 Cs (4 at 2.79 and 1 at 2.87 Å)", "Se": "9 Cs (1 at 3.46, 4 at 3.60 and 4 at 3.92 Å)", "Cl": "9 Cs (1 at 3.50, 4 at 3.82 and 4 at 3.93 Å)"}, "lowest_mixture_of_other_formulas": [{"formula": "Cs2Se", "space_group": "Pnma", "share_of_atoms": 0.429, "formation_energy_eV_per_atom": -1.319, "structure_is_from": "the Materials Project"}, {"formula": "CsCl", "space_group": "Pm-3m", "share_of_atoms": 0.286, "formation_energy_eV_per_atom": -2.341, "structure_is_from": "the Materials Project"}, {"formula": "CsH", "space_group": "Pm-3m", "share_of_atoms": 0.286, "formation_energy_eV_per_atom": -0.3, "structure_is_from": "the Materials Project"}], "energy_above_that_mixture_meV_per_atom": 61}, "notes_on_the_results": {"notes": ["The CsH in the mixture lies 7 meV per atom below a measured form, which is in space group Fm-3m (COD 9008622).", "No moments survive from a start with parallel spins.", "The band gap is indirect, from the zone-boundary point k = (0.5, 0.5, 0.5) to Γ. The least direct gap lies at Γ. Here k is in the reciprocal axes of the conventional cell."], "on_the_method": {"known_error": "On compounds with a large volume per atom in our tests, it missed measured formation enthalpies by 0.06 eV per atom and volumes by 1.7% on average. Its competing phases and elements may have used any of our builds. Put on one zero, their energies agreed within 0.13 meV per atom in nine of ten, but about one magnetic run in fifty ended in another state."}}, "run_times": {"relaxation_and_ground_state": ["The learned potential PET-MAD, first guess at the structure, which DFT may not use (7 atoms): 18 s on 4 vCPUs (AMD EPYC).", "r²SCAN+rVV10 single point (7 atoms, 32 k-points, spin-polarised): 12 s on 4 vCPUs (Intel Xeon).", "r²SCAN+rVV10 relaxation (7 atoms, 32 k-points, 7 steps): 22 s on 4 vCPUs (Intel Xeon).", "r²SCAN+rVV10 relaxation (7 atoms, 147 k-points, 2 steps): 7 s on 16 vCPUs (Intel Xeon).", "r²SCAN+rVV10 single point with band energies, 3 runs (7 atoms, 36 k-points): from 9 s (bands at 10 k-points) to 21 s (bands at 50 k-points) on 4 vCPUs (Intel Xeon), summing to 41 s.", "Together these used 8.1 vCPU-minutes."]}}